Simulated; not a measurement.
{"material": "amorphous Si₀.₈In₀.₂O₁.₉ on 4H-SiC", "family": "amorphous insulators on GaN and silicon carbide", "design": {"channel": "4H-SiC", "host": "Si", "guest": "In", "share": 0.2, "nitrogen": 0}, "what": "one cell of amorphous Si₀.₈In₀.₂O₁.₉", "formula": "In8O76Si32", "method": "Quenched from the melt with the learned potential PET-MAD, which also gave the vibrations, and relaxed with its cell in r²SCAN (our DFT code). The gap with vibrations is from one snapshot, so its difference from the gap at rest is noisy. A gap is at Γ. It passes over one filled level for every 20 anions, and up to as many empty ones that are spread over fewer than ten atoms. The optical permittivity is from r²SCAN in VASP.", "check_against_measurements": {"summary": "Barriers for holes were compared with 18 photoemission values from three groups, mostly of simple oxides on GaN. A change of insulator within one group's values was 0.63 eV off, against 1.03 eV for predicting no change, but among the metal oxides alone it was hardly better than predicting no change. Barriers for electrons failed the same check (1.6 eV off, no better than no change), and oxynitrides, the interface's own dipole and the other properties are unchecked.", "properties": {"barrier for holes": {"bar": "missed, with an error in a change of 0.63 eV, where 0.5 was allowed and predicting no change gives 1.03", "least_change_taken_as_resolved": "0.65 eV"}}, "failed": {"barrier for electrons": "an error in a change of 1.63 eV, against a bar of 0.50 and 1.60 for predicting no change"}}, "known_limit": "Against 12 measured cases on GaN and SiC, ten of this method's conduction edges were within about 0.8 eV, as often high as low. MgO's was about 3 eV too low, and that of an oxide of Al and Ti 1.5 eV too high. So a change in the barrier for electrons between insulators was no better than predicting none.", "caveats": ["By our own rule, a cell is partly crystallised if its cations' strongest Bragg peak is over half a perfect crystal's. Glassy ones have 0.15 to 0.4 of it, and some lie between.", "The hybrid's gaps of these glasses can miss those of real films by about 2 eV either way. Silica's is 9.9 eV against a measured 8.9 (Afanas'ev and Stesmans, 2000), and MgO's barriers on GaN are 2.3 eV for holes and 0.1 for electrons, against a measured 1.2 and 2.8 (Supardan and colleagues, 2019)."], "quench_ps": 13.8, "partly_crystallised": false, "density_g_cm3": 2.875, "optical_permittivity_zz": 2.342, "gap_ev": {"r2scan": 3.735, "hse06": 4.902, "dielectric_dependent_pbe0": 7.476, "dielectric_dependent_pbe0_with_vibrations": 7.231}, "cations": {"In": {"anions_around": 5.0, "median_bond_angstrom": 2.157}, "Si": {"anions_around": 4.0, "median_bond_angstrom": 1.623}}, "largest_force_left_ev_angstrom": 0.019, "structure_from_learned_potential": {"lattice_angstrom": [[12.102, 0.0, 0.0], [0.0, 12.102, 0.0], [0.0, 0.0, 12.102]], "sites_fractional": [["O", 0.6543, 0.1091, 0.9745], ["O", 0.04, 0.4532, 0.5786], ["O", 0.4153, 0.0314, 0.6224], ["O", 0.1971, 0.442, 0.9076], ["Si", 0.0575, 0.3726, 0.2006], ["O", 0.3662, 0.2867, 0.6806], ["O", 0.2797, 0.035, 0.9135], ["Si", 0.0711, 0.4151, 0.943], ["Si", 0.9982, 0.2, 0.9328], ["Si", 0.2522, 0.6668, 0.3915], ["O", 0.9537, 0.078, 0.1878], ["In", 0.595, 0.0436, 0.6636], ["Si", 0.3525, 0.0511, 0.3242], ["O", 0.4952, 0.818, 0.2123], ["Si", 0.862, 0.0897, 0.6156], ["O", 0.9717, 0.8644, 0.4462], ["Si", 0.7111, 0.5312, 0.5859], ["Si", 0.6503, 0.7375, 0.4369], ["Si", 0.2219, 0.1542, 0.8821], ["Si", 0.031, 0.7462, 0.4337], ["O", 0.8395, 0.516, 0.5508], ["O", 0.9904, 0.054, 0.6451], ["O", 0.0171, 0.3178, 0.8687], ["O", 0.6728, 0.8798, 0.6568], ["Si", 0.3233, 0.934, 0.6481], ["Si", 0.9587, 0.5566, 0.5985], ["O", 0.1583, 0.3131, 0.2685], ["O", 0.5476, 0.8213, 0.4609], ["O", 0.4265, 0.4045, 0.2537], ["O", 0.5575, 0.195, 0.128], ["O", 0.4011, 0.5352, 0.8978], ["In", 0.3967, 0.1934, 0.5444], ["O", 0.8248, 0.0115, 0.5117], ["O", 0.0797, 0.3754, 0.07], ["O", 0.6574, 0.7208, 0.0948], ["O", 0.9196, 0.8524, 0.1209], ["Si", 0.6921, 0.616, 0.8329], ["Si", 0.4886, 0.9389, 0.1555], ["O", 0.8582, 0.2192, 0.585], ["O", 0.7617, 0.8814, 0.8725], ["O", 0.3608, 0.8275, 0.5772], ["O", 0.0173, 0.724, 0.8987], ["O", 0.829, 0.9465, 0.301], ["O", 0.6046, 0.0019, 0.1815], ["O", 0.6599, 0.2968, 0.386], ["Si", 0.1229, 0.7255, 0.9838], ["O", 0.76, 0.1821, 0.1797], ["O", 0.4354, 0.1467, 0.3713], ["O", 0.4986, 0.152, 0.7945], ["O", 0.505, 0.3577, 0.8432], ["O", 0.184, 0.8449, 0.9727], ["O", 0.4663, 0.9247, 0.0264], ["Si", 0.4337, 0.4882, 0.1468], ["Si", 0.8774, 0.966, 0.1776], ["O", 0.5086, 0.4277, 0.0536], ["O", 0.7145, 0.5632, 0.7147], ["Si", 0.4148, 0.8309, 0.4544], ["O", 0.5623, 0.9464, 0.8128], ["O", 0.3667, 0.9446, 0.4032], ["O", 0.1242, 0.1695, 0.972], ["O", 0.0797, 0.6817, 0.1024], ["In", 0.7799, 0.8117, 0.0312], ["Si", 0.8457, 0.9087, 0.4284], ["O", 0.9876, 0.5181, 0.9327], ["In", 0.7895, 0.0534, 0.8871], ["O", 0.581, 0.1936, 0.5712], ["O", 0.3847, 0.0112, 0.2025], ["O", 0.2216, 0.6459, 0.944], ["O", 0.2595, 0.552, 0.4576], ["O", 0.9114, 0.2227, 0.0319], ["O", 0.474, 0.3471, 0.4789], ["O", 0.1068, 0.9462, 0.8031], ["O", 0.0445, 0.5011, 0.2353], ["O", 0.1644, 0.7537, 0.4447], ["Si", 0.892, 0.1959, 0.1616], ["Si", 0.0838, 0.6298, 0.2255], ["Si", 0.1729, 0.2194, 0.3679], ["Si", 0.6636, 0.1068, 0.1136], ["O", 0.1645, 0.1468, 0.7591], ["O", 0.4893, 0.6042, 0.1801], ["In", 0.5387, 0.2593, 0.2769], ["Si", 0.1084, 0.0356, 0.7024], ["O", 0.2613, 0.2772, 0.453], ["In", 0.3422, 0.422, 0.4065], ["O", 0.3239, 0.2397, 0.8892], ["Si", 0.9436, 0.6194, 0.8581], ["O", 0.0582, 0.2002, 0.4299], ["O", 0.9465, 0.3001, 0.2278], ["O", 0.7814, 0.9988, 0.0838], ["In", 0.4896, 0.0507, 0.9264], ["Si", 0.4229, 0.2632, 0.7958], ["O", 0.7676, 0.0765, 0.7132], ["Si", 0.2836, 0.5306, 0.9606], ["O", 0.6242, 0.7293, 0.8215], ["O", 0.203, 0.9899, 0.6161], ["O", 0.6242, 0.5299, 0.9064], ["O", 0.6386, 0.6902, 0.3122], ["O", 0.9533, 0.5919, 0.7288], ["O", 0.6555, 0.4111, 0.5765], ["O", 0.3718, 0.7244, 0.3868], ["Si", 0.5115, 0.462, 0.9238], ["O", 0.8134, 0.6457, 0.8915], ["O", 0.9443, 0.1051, 0.8605], ["O", 0.7642, 0.8051, 0.4498], ["Si", 0.6556, 0.8546, 0.785], ["Si", 0.2212, 0.9195, 0.8689], ["In", 0.9832, 0.3076, 0.5306], ["O", 0.9912, 0.6659, 0.5316], ["O", 0.2282, 0.1039, 0.3258], ["O", 0.6511, 0.6286, 0.517], ["Si", 0.603, 0.3111, 0.5051], ["O", 0.0048, 0.6959, 0.3112], ["O", 0.3112, 0.5049, 0.0907], ["O", 0.2112, 0.6403, 0.2659], ["O", 0.3114, 0.8844, 0.7748], ["Si", 0.5728, 0.7092, 0.1968]]}, "structure_after_r2scan": {"lattice_angstrom": [[11.943, -0.081, -0.058], [-0.081, 12.174, 0.188], [-0.058, 0.188, 12.055]], "sites_fractional": [["O", 0.6484, 0.1279, 0.982], ["O", 0.0376, 0.4543, 0.5873], ["O", 0.4184, 0.0286, 0.624], ["O", 0.1937, 0.4458, 0.9029], ["Si", 0.0574, 0.3653, 0.1979], ["O", 0.3752, 0.2969, 0.6704], ["O", 0.2781, 0.0378, 0.9089], ["Si", 0.0687, 0.4128, 0.9421], ["Si", 0.9883, 0.2005, 0.9235], ["Si", 0.2544, 0.6627, 0.4039], ["O", 0.9534, 0.0696, 0.1793], ["In", 0.5974, 0.0423, 0.6622], ["Si", 0.3536, 0.0523, 0.3262], ["O", 0.5026, 0.824, 0.2091], ["Si", 0.8616, 0.0821, 0.6062], ["O", 0.9737, 0.861, 0.4328], ["Si", 0.7056, 0.5348, 0.5922], ["Si", 0.6493, 0.7362, 0.434], ["Si", 0.2159, 0.1536, 0.8724], ["Si", 0.0308, 0.7424, 0.4317], ["O", 0.8355, 0.5212, 0.5607], ["O", 0.9902, 0.0448, 0.6371], ["O", 0.0115, 0.3217, 0.8637], ["O", 0.6478, 0.8744, 0.6587], ["Si", 0.326, 0.9293, 0.6489], ["Si", 0.9581, 0.5582, 0.6061], ["O", 0.1617, 0.3124, 0.2687], ["O", 0.55, 0.8229, 0.4559], ["O", 0.418, 0.4206, 0.2597], ["O", 0.5485, 0.2228, 0.1421], ["O", 0.3981, 0.536, 0.8918], ["In", 0.4015, 0.192, 0.5443], ["O", 0.8259, 0.0069, 0.5002], ["O", 0.0833, 0.3663, 0.0678], ["O", 0.6655, 0.7271, 0.0916], ["O", 0.9336, 0.8403, 0.1286], ["Si", 0.6857, 0.6185, 0.8389], ["Si", 0.4851, 0.944, 0.1527], ["O", 0.8584, 0.2126, 0.577], ["O", 0.7861, 0.8686, 0.857], ["O", 0.3652, 0.8244, 0.5813], ["O", 0.01, 0.7244, 0.9112], ["O", 0.822, 0.9393, 0.2897], ["O", 0.5985, 0.0172, 0.1714], ["O", 0.6744, 0.3039, 0.392], ["Si", 0.125, 0.7258, 0.9879], ["O", 0.7596, 0.1741, 0.1784], ["O", 0.4399, 0.1451, 0.374], ["O", 0.493, 0.1538, 0.7897], ["O", 0.5027, 0.3565, 0.8494], ["O", 0.1863, 0.8456, 0.9774], ["O", 0.4534, 0.9294, 0.0247], ["Si", 0.4261, 0.4994, 0.1469], ["Si", 0.8801, 0.9546, 0.1674], ["O", 0.4972, 0.4313, 0.0583], ["O", 0.7046, 0.5733, 0.7183], ["Si", 0.416, 0.8307, 0.456], ["O", 0.6029, 0.9643, 0.8351], ["O", 0.3655, 0.9445, 0.4065], ["O", 0.1161, 0.1652, 0.9598], ["O", 0.0956, 0.6756, 0.1094], ["In", 0.8025, 0.7988, 0.0206], ["Si", 0.8456, 0.9053, 0.4186], ["O", 0.985, 0.5158, 0.941], ["In", 0.7773, 0.0443, 0.8921], ["O", 0.5851, 0.1956, 0.5733], ["O", 0.3821, 0.0127, 0.2045], ["O", 0.2171, 0.6509, 0.9308], ["O", 0.2707, 0.5564, 0.485], ["O", 0.9068, 0.2208, 0.0268], ["O", 0.4835, 0.3459, 0.4657], ["O", 0.1073, 0.9436, 0.8024], ["O", 0.0392, 0.4918, 0.2304], ["O", 0.1659, 0.7522, 0.4445], ["Si", 0.8922, 0.1872, 0.1565], ["Si", 0.087, 0.6175, 0.2314], ["Si", 0.1761, 0.2208, 0.371], ["Si", 0.6438, 0.1345, 0.118], ["O", 0.1623, 0.1438, 0.7466], ["O", 0.4882, 0.6141, 0.1712], ["In", 0.5341, 0.2804, 0.2933], ["Si", 0.1088, 0.0295, 0.696], ["O", 0.2674, 0.2785, 0.4542], ["In", 0.3429, 0.4303, 0.418], ["O", 0.3158, 0.2432, 0.8775], ["Si", 0.9423, 0.6178, 0.8648], ["O", 0.0618, 0.2041, 0.4374], ["O", 0.9482, 0.2878, 0.2247], ["O", 0.7925, 0.975, 0.0616], ["In", 0.4899, 0.0546, 0.925], ["Si", 0.4214, 0.267, 0.7912], ["O", 0.7685, 0.0647, 0.7039], ["Si", 0.2791, 0.5365, 0.9537], ["O", 0.6204, 0.7332, 0.8336], ["O", 0.2047, 0.9828, 0.6134], ["O", 0.6214, 0.5277, 0.9122], ["O", 0.6396, 0.6908, 0.3097], ["O", 0.9553, 0.5938, 0.7359], ["O", 0.6523, 0.4126, 0.5876], ["O", 0.3722, 0.7262, 0.388], ["Si", 0.5056, 0.4607, 0.9268], ["O", 0.8109, 0.6415, 0.897], ["O", 0.9284, 0.1118, 0.8502], ["O", 0.7664, 0.8005, 0.4519], ["Si", 0.6647, 0.8539, 0.7889], ["Si", 0.2233, 0.9197, 0.8707], ["In", 0.9876, 0.3075, 0.5388], ["O", 0.9919, 0.6678, 0.537], ["O", 0.2291, 0.1062, 0.3307], ["O", 0.6433, 0.6263, 0.5151], ["Si", 0.6132, 0.3136, 0.5092], ["O", 0.0068, 0.6817, 0.3148], ["O", 0.3035, 0.5172, 0.0868], ["O", 0.213, 0.6169, 0.2841], ["O", 0.3157, 0.884, 0.7792], ["Si", 0.5778, 0.715, 0.1908]]}, "run_times": ["r²SCAN and HSE06 on the channel's crystal in our DFT code (8 atoms): 8 s on 16 vCPUs (Intel Xeon).", "melt, quench and vibrations of the glass with PET-MAD, 6 runs (116 atoms): 4,463 to 4,695 s each on 4 vCPUs (AMD EPYC).", "r²SCAN relaxation of the glass in our DFT code, 6 runs (116 atoms): 132 to 743 s each on 16 vCPUs (AMD EPYC, Intel Xeon).", "levels of the glass in our DFT code, once with HSE06 and twice with dielectric-dependent PBE0, 6 runs (116 atoms): 223 to 407 s each on 16 vCPUs (AMD EPYC).", "melt and quench of the insulator on the channel with PET-MAD, 10 runs (296 atoms): 887 to 1,722 s each on 16 vCPUs (AMD EPYC, Intel Xeon).", "r²SCAN relaxation of the stack in our DFT code, 10 runs (392 atoms): 212 to 530 s each on 16 vCPUs (AMD EPYC, Intel Xeon)."]}